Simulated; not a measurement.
{"formula": "Na3LiTeO5", "space_group": "P-1", "property": "electric field gradients and quadrupole couplings", "method": {"name": "r²SCAN", "program": "dft", "known_error": "In our tests on 74 crystals, 83 quadrupole couplings of various elements lay typically 10% from the measured ones, and within 25% four times in five, though small ones can be far off."}, "notes": ["The gradients are for atoms at rest. Vzz is the tensor's principal value of largest size. A coupling is the size of eQVzz/h, for the isotope's tabulated quadrupole moment Q (Stone, IAEA, INDC(NDS)-0833, 2021). A site's number counts its element's sites in the structure's order.", "Spin–orbit coupling is left out, which can move the gradients at and beside Te. In our tests it moved some heavy elements' by next to nothing, and Bi's in Bi₂Se₃ by over half.", "The remaining notes are on the crystal's structure and ground state.", "The gap in r²SCAN is typically 20 to 30% too narrow, by our tests."], "caution": "Some of these results are doubtful; see the notes after them.", "values": {"sites": {"Na1": {"Vzz_1e21_V_per_m2": -1.2, "asymmetry": 0.41, "Vzz_axis": "at 57° to its shortest bond (to O)", "isotope": "23Na", "quadrupole_coupling_size_MHz": 3.01, "highest_NQR_line_MHz": 1.55}, "Na2": {"Vzz_1e21_V_per_m2": 1.15, "asymmetry": 0.37, "Vzz_axis": "at 81° to its shortest bond (to O)", "isotope": "23Na", "quadrupole_coupling_size_MHz": 2.89, "highest_NQR_line_MHz": 1.48}, "Na3": {"Vzz_1e21_V_per_m2": 2.17, "asymmetry": 0.33, "Vzz_axis": "at 90° to its shortest bond (to O)", "isotope": "23Na", "quadrupole_coupling_size_MHz": 5.46, "highest_NQR_line_MHz": 2.78}, "Li": {"Vzz_1e21_V_per_m2": 0.121, "asymmetry": 0.77, "isotope": "7Li", "quadrupole_coupling_size_MHz": 0.117, "highest_NQR_line_MHz": 0.064}, "Te": {"Vzz_1e21_V_per_m2": 8.56, "asymmetry": 0.92}, "O1": {"Vzz_1e21_V_per_m2": 11.6, "asymmetry": 0.16, "isotope": "17O", "quadrupole_coupling_size_MHz": 7.19, "highest_NQR_line_MHz": 2.15}, "O2": {"Vzz_1e21_V_per_m2": 12.7, "asymmetry": 0.11, "isotope": "17O", "quadrupole_coupling_size_MHz": 7.84, "highest_NQR_line_MHz": 2.35}, "O3": {"Vzz_1e21_V_per_m2": -9.66, "asymmetry": 0.85, "isotope": "17O", "quadrupole_coupling_size_MHz": 5.98, "highest_NQR_line_MHz": 1.62}, "O4": {"Vzz_1e21_V_per_m2": 12.3, "asymmetry": 0.07, "isotope": "17O", "quadrupole_coupling_size_MHz": 7.62, "highest_NQR_line_MHz": 2.28}, "O5": {"Vzz_1e21_V_per_m2": 12.6, "asymmetry": 0.21, "isotope": "17O", "quadrupole_coupling_size_MHz": 7.8, "highest_NQR_line_MHz": 2.32}}}, "structure": {"cell": {"a": 5.651, "b": 6.022, "c": 7.687, "alpha": 76.41, "beta": 70.7, "gamma": 73.53}, "sites": [["Na", "2i", 0.0215, 0.2417, 0.4888], ["Na", "2i", 0.1878, 0.0529, 0.1101], ["Na", "2i", 0.2023, 0.5605, 0.0821], ["Li", "2i", 0.3741, 0.8696, 0.6565], ["Te", "2i", 0.3964, 0.3427, 0.6979], ["O", "2i", 0.1424, 0.1616, 0.7713], ["O", "2i", 0.1479, 0.6218, 0.7696], ["O", "2i", 0.3477, 0.4451, 0.4326], ["O", "2i", 0.348, 0.9213, 0.3951], ["O", "2i", 0.4843, 0.276, 0.922]], "relaxed_in": "r²SCAN", "starting_structure": "a calculated one from the Open Quantum Materials Database"}, "ground_state": {"method": "r²SCAN", "program": "dft", "energy_above_hull_meV_per_atom": 0, "magnetic_order": "none"}, "notes_on_the_results": {"notes": ["Where the asymmetry is near 1, Vzz's sign and axis say little."]}, "run_times": {"this_property": ["r²SCAN single point with electric field gradients (20 atoms, 168 k-points): 12 s on 16 vCPUs (Intel Xeon)."]}}